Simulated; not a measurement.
{"formula": "Sc2RhSi3", "space_group": "P6_3/mmc", "property": "relaxed structure and formation energy", "method": {"name": "r²SCAN", "program": "dft", "known_error": "On alloys and other crystals with few anions or none in our tests, it missed measured formation enthalpies by 0.05 eV per atom and volumes by 1.5% on average. Its competing phases and elements may have used any of our builds. Put on one zero, their energies agreed within 0.13 meV per atom in nine of ten, but about one magnetic run in fifty ended in another state."}, "notes": ["A learned potential took the relaxation's first steps, and DFT finished it. No distortion of lower symmetry was looked for, except any that an order of spins or orbitals brings, so the crystal may be unstable against one.", "The hull is built from a list of measured and predicted phases of these elements, in the same method. Most of those were relaxed by a learned potential and then loosely by DFT, which in a few left the potential's cell as it was.", "In our tests the cohesive energies of 22 transition metals missed by 0.4 eV per atom on average, and a compound carries its elements' errors in proportion.", "The states at the Fermi level are averaged over about 0.1 eV.", "A label such as Sc1 counts that element's sites, in the structure's order.", "The formation energy is relative to hcp Sc (ferromagnetic in r²SCAN, unlike the real metal; the moments lower that metal by about 40 meV per Sc atom), fcc Rh and diamond Si.", "Our list of phases has no other structure of this formula, so none was compared."], "values": {"formation_energy_eV_per_atom": -0.88, "energy_above_hull_meV_per_atom": 43, "cohesive_energy_eV_per_atom": 5.46, "band_gap_eV": 0.0, "states_at_fermi_level_per_eV_per_atom": 0.29, "unenhanced_sommerfeld_coefficient_mJ_per_K2_per_mol_of_atoms": 0.67, "density_g_per_cm3": 4.58, "volume_Å3_per_atom": 16.75, "magnetic_order": "none", "dimensions_of_bonding": 3, "is_polar": false, "nearest_neighbours_Å": {"Rh–Si": 2.31, "Sc–Si": 2.89}, "neighbours": {"Sc1": "12 Si (6 at 2.93 and 6 at 2.96 Å) and 2 Sc at 3.66 Å", "Sc2": "8 Si (4 at 2.89 and 4 at 2.99 Å), 4 Rh (2 at 2.90 and 2 at 3.01 Å) and 4 Sc at 3.68 Å", "Rh": "3 Si at 2.31 Å, 6 Sc (3 at 2.90 and 3 at 3.01 Å) and 1 Rh at 3.03 Å", "Si": "1 Rh at 2.31 Å, 2 Si at 2.31 Å and 6 Sc at 2.89 to 2.99 Å"}, "lowest_mixture_of_other_formulas": [{"formula": "ScRhSi2", "space_group": "Pnma", "share_of_atoms": 0.667, "formation_energy_eV_per_atom": -0.95, "structure_is_from": "the Materials Project"}, {"formula": "ScSi", "space_group": "Cmcm", "share_of_atoms": 0.333, "formation_energy_eV_per_atom": -0.87, "structure_is_from": "the Materials Project"}], "energy_above_that_mixture_meV_per_atom": 43}, "structure": {"cell": {"a": 7.966, "c": 7.317}, "sites": [["Sc", "2b", 0, 0, 0.25], ["Sc", "6h", 0.4871, 0.9742, 0.25], ["Rh", "4f", "1/3", "2/3", 0.5427], ["Si", "12k", 0.1673, 0.3346, 0.5042]], "relaxed_in": "r²SCAN", "before_relaxation": {"source": "a guess, made by putting other elements into another crystal's structure, and relaxing or resizing it with learned potentials", "space_group": "P6_3/mmc", "cell": {"a": 7.986, "c": 7.237}, "sites": [["Sc", "2b", 0, 0, 0.25], ["Sc", "6h", 0.4868, 0.9736, 0.25], ["Rh", "4f", "1/3", "2/3", 0.5433], ["Si", "12k", 0.1679, 0.3358, 0.5043]]}}, "notes_on_the_results": {"notes": ["The relaxed crystal is itself among the listed phases, one built by analogy.", "No lower state came from starting with parallel spins."]}, "run_times": {"relaxation_and_ground_state": ["The learned potential PET-MAD, first guess at the structure, which DFT may not use (24 atoms): 12 s on 4 vCPUs (AMD EPYC).", "r²SCAN single point, 2 runs (24 atoms): 16 s (5×5×5 k-mesh, light settings) and 25 s (36 k-points, spin-polarised) on 4 vCPUs (AMD EPYC).", "r²SCAN single point, 3 runs (24 atoms): from 9 s (7×7×7 k-mesh) to 11 s (5×5×5 k-mesh, spin-polarised, light settings) on 16 vCPUs (AMD EPYC), summing to 30 s.", "r²SCAN relaxation (24 atoms, 5×5×5 k-mesh, 6 steps): 13 s on 16 vCPUs (AMD EPYC).", "r²SCAN single point with band energies (24 atoms, 150 k-points, bands at 80 k-points): 19 s on 16 vCPUs (AMD EPYC).", "Together these used 20 vCPU-minutes."]}}